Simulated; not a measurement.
{"formula": "CdSn2As2", "space_group": "R-3m", "property": "surface energy and work function", "of": {"face": "(1 0 -1 1)", "terminations": ["Sn, with As at 0.66 Å beneath it as cut", "Cd, with Sn at 0.73 Å beneath it as cut"]}, "method": {"name": "r²SCAN+rVV10 on a slab", "program": "dft", "known_error": "In our r²SCAN tests, work functions were 0.2 eV too low on average and up to 0.7 (37 faces of 16 crystals), and five elements' mean surface energies within 21% of measurement; compounds' are untested."}, "notes": ["The surface stress is rough: in our test on one face of a metal, it went from 0.8 to 1.9 N/m with the mesh and the thickness.", "The cut breaks 8.6 Cd–As (2.89 Å), 5.7 Sn–As (2.75 Å) and 5.7 Sn–Sn (3.23 Å) bonds per nm², for the two new faces together.", "The slab's two sides differ, so its energy and stress are their means, and any pair of numbers is in the order of the terminations.", "The slab is bare and stoichiometric. A learned potential (PET-OMat) chose its cut and starting positions, from which r²SCAN+rVV10 relaxed it, with its middle held. A reconstruction may have been missed, and no other thickness was tried.", "The values leave out spin–orbit coupling."], "caution": "Some of these results are doubtful; see the notes after them.", "structure": {"cell": {"a": 4.035, "c": 25.78}, "sites": [["Cd", "3a", 0, 0, 0], ["Sn", "6c", 0, 0, 0.2102], ["As", "6c", 0, 0, 0.3999]], "relaxed_in": "r²SCAN+rVV10", "starting_structure": "a calculated one from the Alexandria database", "slab": {"atoms": 25, "thickness_A": 17.3, "surface_cell": {"a": 4.04, "b": 8.9, "gamma": 103.1}}}, "values": {"mean_surface_energy_J_per_m2": 0.74, "work_function_eV": [4.78, 4.11], "mean_tensile_surface_stress_averaged_over_directions_N_per_m": -0.2, "outer_atoms_move_out_from_slab_middle_A": [{"Sn": -0.28}, {"Cd": -1.0}]}, "ground_state": {"method": "r²SCAN+rVV10", "program": "dft", "energy_above_hull_meV_per_atom": 40, "magnetic_order": "none"}, "notes_on_the_results": {"notes": ["Relaxing moves Cd atoms by up to 1.1 Å, so the values are of a face that has rearranged, and may no longer end as it was cut.", "Another cut of this face gives 0.71 J/m²."]}, "run_times": {"this_property": ["The learned potential PET-OMat, first guess at the structure, which DFT may not use (5 atoms): 9 s on 4 vCPUs (Intel Xeon).", "The learned potential PET-OMat, screening and relaxations of candidate slabs, 3 runs (at most 112 atoms): from 48 s (1 face) to 3.0 min (14 faces) on 16 vCPUs, summing to 5.2 min.", "r²SCAN+rVV10 relaxation in a fixed cell (10 atoms, 81 k-points, cell with vacuum, 5 steps): 13 s on 4 vCPUs (AMD EPYC 9R45).", "r²SCAN+rVV10 relaxation in a fixed cell, 3 runs (cell with vacuum, 7 steps): from 55 s (25 atoms, 45 k-points) to 2.5 min (50 atoms, 25 k-points) on 16 vCPUs (AMD EPYC), summing to 5.5 min.", "r²SCAN+rVV10 single point, 3 runs: from 11 s (10 atoms, 196 k-points, cell with vacuum) to 95 s (5 atoms, 1,960 k-points) on 4 vCPUs, summing to 2.4 min.", "r²SCAN+rVV10 single point, 5 runs: from 20 s (5 atoms, 1,862 k-points) to 2.7 min (50 atoms, 49 k-points, cell with vacuum) on 16 vCPUs (AMD EPYC), summing to 6.2 min.", "Together these used 4.7 vCPU-hours.", "These runs were for 4 cuts of its faces together."]}}